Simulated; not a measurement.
{"material": "amorphous Zr₀.₇Al₀.₃O₁.₁₃N₀.₄₈ on 4H-SiC", "family": "amorphous insulators on GaN and silicon carbide", "design": {"channel": "4H-SiC", "host": "Zr", "guest": "Al", "share": 0.3, "nitrogen": 0.3}, "what": "one periodic stack of amorphous Zr₀.₇Al₀.₃O₁.₁₃N₀.₄₈ and 4H-SiC(0001), with two interfaces", "formula": "Al12Zr28C120H24N22O53Si120", "method": "Quenched from the melt with the learned potential PET-MAD, and partly relaxed in r²SCAN with the channel's inner planes held. The barriers use this stack's line-up, HSE06 edges for the channel, and dielectric-dependent PBE0 edges for the vibrating glass. The channel is two mirrored halves, whose backs are capped with hydrogen and face each other across a gap.", "check_against_measurements": {"summary": "Barriers for holes were compared with 18 photoemission values from three groups, mostly of simple oxides on GaN. A change of insulator within one group's values was 0.63 eV off, against 1.03 eV for predicting no change, but among the metal oxides alone it was hardly better than predicting no change. Barriers for electrons failed the same check (1.6 eV off, no better than no change), and oxynitrides, the interface's own dipole and the other properties are unchecked.", "properties": {"barrier for holes": {"bar": "missed, with an error in a change of 0.63 eV, where 0.5 was allowed and predicting no change gives 1.03", "least_change_taken_as_resolved": "0.65 eV"}}, "failed": {"barrier for electrons": "an error in a change of 1.63 eV, against a bar of 0.50 and 1.60 for predicting no change"}}, "known_limit": "Against 12 measured cases on GaN and SiC, ten of this method's conduction edges were within about 0.8 eV, as often high as low. MgO's was about 3 eV too low, and that of an oxide of Al and Ti 1.5 eV too high. So a change in the barrier for electrons between insulators was no better than predicting none.", "caveats": ["By our own rule, a cell is partly crystallised if its cations' strongest Bragg peak is over half a perfect crystal's. Glassy ones have 0.15 to 0.4 of it, and some lie between.", "The hybrid's gaps of these glasses can miss those of real films by about 2 eV either way. Silica's is 9.9 eV against a measured 8.9 (Afanas'ev and Stesmans, 2000), and MgO's barriers on GaN are 2.3 eV for holes and 0.1 for electrons, against a measured 1.2 and 2.8 (Supardan and colleagues, 2019)."], "quench_ps": 13.8, "partly_crystallised": false, "strongest_bragg_peak_of_the_cations": 0.298, "barriers_ev": {"electrons": -0.27, "holes": 1.332}, "r2scan_gap_at_one_k_point_ev": 2.164, "largest_force_left_ev_angstrom": 0.066, "structure_from_learned_potential": {"lattice_angstrom": [[9.228, 5.328, 0.0], [-9.228, 5.328, 0.0], [0.0, 0.0, 44.291]], "sites_fractional": [["Si", 0.0023, 0.5015, 0.6179], ["Si", 0.1766, 0.8379, 0.6181], ["Si", 0.0089, 0.0053, 0.6207], ["Si", 0.1678, 0.3364, 0.6179], ["Si", 0.3382, 0.6696, 0.6208], ["Si", 0.3389, 0.1715, 0.619], ["Si", 0.5052, 0.4997, 0.6187], ["Si", 0.6741, 0.8392, 0.6214], ["Si", 0.5045, 0.0036, 0.6196], ["Si", 0.6705, 0.3355, 0.6172], ["Si", 0.8385, 0.668, 0.6195], ["Si", 0.8362, 0.1693, 0.6186], ["C", 0.1721, 0.6691, 0.6049], ["C", 0.339, 0.005, 0.6045], ["C", 0.1713, 0.1704, 0.6048], ["C", 0.3374, 0.503, 0.6054], ["C", 0.5051, 0.8358, 0.6058], ["C", 0.5039, 0.3348, 0.6039], ["C", 0.6717, 0.6706, 0.6057], ["C", 0.8396, 0.0032, 0.6059], ["C", 0.6699, 0.1679, 0.6045], ["C", 0.836, 0.5027, 0.6039], ["C", 0.0064, 0.8366, 0.6057], ["C", 0.0015, 0.3339, 0.6037], ["Si", 0.168, 0.6673, 0.5621], ["Si", 0.3343, 0.0009, 0.5619], ["Si", 0.167, 0.167, 0.5621], ["Si", 0.3341, 0.501, 0.5623], ["Si", 0.5009, 0.8334, 0.5627], ["Si", 0.5004, 0.3335, 0.5616], ["Si", 0.6675, 0.6677, 0.5626], ["Si", 0.8343, 0.0003, 0.5626], ["Si", 0.667, 0.1664, 0.5619], ["Si", 0.8336, 0.5007, 0.5617], ["Si", 0.001, 0.834, 0.5624], ["Si", 0.9999, 0.3329, 0.5616], ["C", 0.1667, 0.5, 0.5478], ["C", 0.3333, 0.8333, 0.5478], ["C", 0.1667, 1.0, 0.5478], ["C", 0.3333, 0.3333, 0.5478], ["C", 0.5, 0.6667, 0.5478], ["C", 0.5, 0.1667, 0.5478], ["C", 0.6667, 0.5, 0.5478], ["C", 0.8333, 0.8333, 0.5478], ["C", 0.6667, 1.0, 0.5478], ["C", 0.8333, 0.3333, 0.5478], ["C", 0.0, 0.6667, 0.5478], ["C", 0.0, 0.1667, 0.5478], ["Si", 0.1667, 0.5, 0.505], ["Si", 0.3333, 0.8333, 0.505], ["Si", 0.1667, 1.0, 0.505], ["Si", 0.3333, 0.3333, 0.505], ["Si", 0.5, 0.6667, 0.505], ["Si", 0.5, 0.1667, 0.505], ["Si", 0.6667, 0.5, 0.505], ["Si", 0.8333, 0.8333, 0.505], ["Si", 0.6667, 1.0, 0.505], ["Si", 0.8333, 0.3333, 0.505], ["Si", 0.0, 0.6667, 0.505], ["Si", 0.0, 0.1667, 0.505], ["C", 0.1667, 0.6667, 0.4908], ["C", 0.3333, 0.0, 0.4908], ["C", 0.1667, 0.1667, 0.4908], ["C", 0.3333, 0.5, 0.4908], ["C", 0.5, 0.8333, 0.4908], ["C", 0.5, 0.3333, 0.4908], ["C", 0.6667, 0.6667, 0.4908], ["C", 0.8333, 0.0, 0.4908], ["C", 0.6667, 0.1667, 0.4908], ["C", 0.8333, 0.5, 0.4908], ["C", 0.0, 0.8333, 0.4908], ["C", 0.0, 0.3333, 0.4908], ["Si", 0.1667, 0.6667, 0.4482], ["Si", 0.3333, 0.0, 0.4482], ["Si", 0.1667, 0.1667, 0.4482], ["Si", 0.3333, 0.5, 0.4482], ["Si", 0.5, 0.8333, 0.4482], ["Si", 0.5, 0.3333, 0.4482], ["Si", 0.6667, 0.6667, 0.4482], ["Si", 0.8333, 0.0, 0.4482], ["Si", 0.6667, 0.1667, 0.4482], ["Si", 0.8333, 0.5, 0.4482], ["Si", 0.0, 0.8333, 0.4482], ["Si", 0.0, 0.3333, 0.4482], ["C", 1.0, 0.5, 0.4341], ["C", 0.1667, 0.8333, 0.4341], ["C", 0.0, 0.0, 0.4341], ["C", 0.1667, 0.3333, 0.4341], ["C", 0.3333, 0.6667, 0.4341], ["C", 0.3333, 0.1667, 0.4341], ["C", 0.5, 0.5, 0.4341], ["C", 0.6667, 0.8333, 0.4341], ["C", 0.5, 1.0, 0.4341], ["C", 0.6667, 0.3333, 0.4341], ["C", 0.8333, 0.6667, 0.4341], ["C", 0.8333, 0.1667, 0.4341], ["Si", 1.0, 0.5, 0.3913], ["Si", 0.1667, 0.8333, 0.3913], ["Si", 0.0, 0.0, 0.3913], ["Si", 0.1667, 0.3333, 0.3913], ["Si", 0.3333, 0.6667, 0.3913], ["Si", 0.3333, 0.1667, 0.3913], ["Si", 0.5, 0.5, 0.3913], ["Si", 0.6667, 0.8333, 0.3913], ["Si", 0.5, 1.0, 0.3913], ["Si", 0.6667, 0.3333, 0.3913], ["Si", 0.8333, 0.6667, 0.3913], ["Si", 0.8333, 0.1667, 0.3913], ["C", 0.1667, 0.6667, 0.3771], ["C", 0.3333, 0.0, 0.3771], ["C", 0.1667, 0.1667, 0.3771], ["C", 0.3333, 0.5, 0.3771], ["C", 0.5, 0.8333, 0.3771], ["C", 0.5, 0.3333, 0.3771], ["C", 0.6667, 0.6667, 0.3771], ["C", 0.8333, 0.0, 0.3771], ["C", 0.6667, 0.1667, 0.3771], ["C", 0.8333, 0.5, 0.3771], ["C", 0.0, 0.8333, 0.3771], ["C", 0.0, 0.3333, 0.3771], ["H", 0.1667, 0.6667, 0.3529], ["H", 0.3333, 0.0, 0.3529], ["H", 0.1667, 0.1667, 0.3529], ["H", 0.3333, 0.5, 0.3529], ["H", 0.5, 0.8333, 0.3529], ["H", 0.5, 0.3333, 0.3529], ["H", 0.6667, 0.6667, 0.3529], ["H", 0.8333, 0.0, 0.3529], ["H", 0.6667, 0.1667, 0.3529], ["H", 0.8333, 0.5, 0.3529], ["H", 0.0, 0.8333, 0.3529], ["H", 0.0, 0.3333, 0.3529], ["Si", 0.9953, 0.5016, 0.001], ["Si", 0.1594, 0.8343, 0.0006], ["Si", 0.9955, 0.0033, 0.999], ["Si", 0.1626, 0.3365, 0.0003], ["Si", 0.327, 0.671, 0.9986], ["Si", 0.3295, 0.1686, 0.9997], ["Si", 0.4915, 0.5021, 0.0], ["Si", 0.66, 0.8343, 0.0003], ["Si", 0.4911, 0.9986, 0.9986], ["Si", 0.6608, 0.3383, 0.9986], ["Si", 0.826, 0.668, 0.9992], ["Si", 0.8267, 0.1661, 0.001], ["C", 0.162, 0.6685, 0.0142], ["C", 0.3276, 0.0008, 0.0139], ["C", 0.1638, 0.1698, 0.0137], ["C", 0.3271, 0.5036, 0.0134], ["C", 0.4927, 0.834, 0.0141], ["C", 0.4955, 0.3362, 0.0138], ["C", 0.66, 0.667, 0.0142], ["C", 0.8292, 0.0006, 0.0147], ["C", 0.6597, 0.1688, 0.0132], ["C", 0.8283, 0.5017, 0.014], ["C", 0.9935, 0.8352, 0.0133], ["C", 0.996, 0.3341, 0.0145], ["Si", 0.1664, 0.6672, 0.0568], ["Si", 0.3328, 0.0002, 0.0566], ["Si", 0.1662, 0.1672, 0.0566], ["Si", 0.3325, 0.5009, 0.0566], ["Si", 0.4985, 0.8335, 0.0565], ["Si", 0.4998, 0.3338, 0.0566], ["Si", 0.6657, 0.6667, 0.0566], ["Si", 0.8327, 0.9999, 0.0568], ["Si", 0.6652, 0.1671, 0.0563], ["Si", 0.8321, 0.5, 0.0566], ["Si", 0.9985, 0.8337, 0.0564], ["Si", 0.9994, 0.3332, 0.057], ["C", 0.1667, 0.5, 0.0709], ["C", 0.3333, 0.8333, 0.0709], ["C", 0.1667, 1.0, 0.0709], ["C", 0.3333, 0.3333, 0.0709], ["C", 0.5, 0.6667, 0.0709], ["C", 0.5, 0.1667, 0.0709], ["C", 0.6667, 0.5, 0.0709], ["C", 0.8333, 0.8333, 0.0709], ["C", 0.6667, 1.0, 0.0709], ["C", 0.8333, 0.3333, 0.0709], ["C", 0.0, 0.6667, 0.0709], ["C", 0.0, 0.1667, 0.0709], ["Si", 0.1667, 0.5, 0.1137], ["Si", 0.3333, 0.8333, 0.1137], ["Si", 0.1667, 1.0, 0.1137], ["Si", 0.3333, 0.3333, 0.1137], ["Si", 0.5, 0.6667, 0.1137], ["Si", 0.5, 0.1667, 0.1137], ["Si", 0.6667, 0.5, 0.1137], ["Si", 0.8333, 0.8333, 0.1137], ["Si", 0.6667, 1.0, 0.1137], ["Si", 0.8333, 0.3333, 0.1137], ["Si", 0.0, 0.6667, 0.1137], ["Si", 0.0, 0.1667, 0.1137], ["C", 0.1667, 0.6667, 0.1279], ["C", 0.3333, 0.0, 0.1279], ["C", 0.1667, 0.1667, 0.1279], ["C", 0.3333, 0.5, 0.1279], ["C", 0.5, 0.8333, 0.1279], ["C", 0.5, 0.3333, 0.1279], ["C", 0.6667, 0.6667, 0.1279], ["C", 0.8333, 0.0, 0.1279], ["C", 0.6667, 0.1667, 0.1279], ["C", 0.8333, 0.5, 0.1279], ["C", 0.0, 0.8333, 0.1279], ["C", 0.0, 0.3333, 0.1279], ["Si", 0.1667, 0.6667, 0.1706], ["Si", 0.3333, 0.0, 0.1706], ["Si", 0.1667, 0.1667, 0.1706], ["Si", 0.3333, 0.5, 0.1706], ["Si", 0.5, 0.8333, 0.1706], ["Si", 0.5, 0.3333, 0.1706], ["Si", 0.6667, 0.6667, 0.1706], ["Si", 0.8333, 0.0, 0.1706], ["Si", 0.6667, 0.1667, 0.1706], ["Si", 0.8333, 0.5, 0.1706], ["Si", 0.0, 0.8333, 0.1706], ["Si", 0.0, 0.3333, 0.1706], ["C", 1.0, 0.5, 0.1846], ["C", 0.1667, 0.8333, 0.1846], ["C", 0.0, 0.0, 0.1846], ["C", 0.1667, 0.3333, 0.1846], ["C", 0.3333, 0.6667, 0.1846], ["C", 0.3333, 0.1667, 0.1846], ["C", 0.5, 0.5, 0.1846], ["C", 0.6667, 0.8333, 0.1846], ["C", 0.5, 1.0, 0.1846], ["C", 0.6667, 0.3333, 0.1846], ["C", 0.8333, 0.6667, 0.1846], ["C", 0.8333, 0.1667, 0.1846], ["Si", 1.0, 0.5, 0.2274], ["Si", 0.1667, 0.8333, 0.2274], ["Si", 0.0, 0.0, 0.2274], ["Si", 0.1667, 0.3333, 0.2274], ["Si", 0.3333, 0.6667, 0.2274], ["Si", 0.3333, 0.1667, 0.2274], ["Si", 0.5, 0.5, 0.2274], ["Si", 0.6667, 0.8333, 0.2274], ["Si", 0.5, 1.0, 0.2274], ["Si", 0.6667, 0.3333, 0.2274], ["Si", 0.8333, 0.6667, 0.2274], ["Si", 0.8333, 0.1667, 0.2274], ["C", 0.1667, 0.6667, 0.2416], ["C", 0.3333, 0.0, 0.2416], ["C", 0.1667, 0.1667, 0.2416], ["C", 0.3333, 0.5, 0.2416], ["C", 0.5, 0.8333, 0.2416], ["C", 0.5, 0.3333, 0.2416], ["C", 0.6667, 0.6667, 0.2416], ["C", 0.8333, 0.0, 0.2416], ["C", 0.6667, 0.1667, 0.2416], ["C", 0.8333, 0.5, 0.2416], ["C", 0.0, 0.8333, 0.2416], ["C", 0.0, 0.3333, 0.2416], ["H", 0.1667, 0.6667, 0.2658], ["H", 0.3333, 0.0, 0.2658], ["H", 0.1667, 0.1667, 0.2658], ["H", 0.3333, 0.5, 0.2658], ["H", 0.5, 0.8333, 0.2658], ["H", 0.5, 0.3333, 0.2658], ["H", 0.6667, 0.6667, 0.2658], ["H", 0.8333, 0.0, 0.2658], ["H", 0.6667, 0.1667, 0.2658], ["H", 0.8333, 0.5, 0.2658], ["H", 0.0, 0.8333, 0.2658], ["H", 0.0, 0.3333, 0.2658], ["Al", 0.3575, 0.8524, 0.6755], ["Zr", 0.167, 0.7582, 0.7451], ["Zr", 0.7554, 0.7341, 0.7458], ["O", 0.3998, 0.2459, 0.7156], ["Al", 0.9967, 0.171, 0.9473], ["O", 0.8697, 0.8526, 0.7086], ["Zr", 0.9339, 0.1296, 0.7869], ["Zr", 0.6813, 0.312, 0.8015], ["Al", 0.077, 0.018, 0.7398], ["O", 0.0612, 0.1371, 0.7141], ["O", 0.0034, 0.0255, 0.9624], ["O", 0.1561, 0.9334, 0.7187], ["O", 0.1628, 0.339, 0.6554], ["O", 0.0959, 0.6659, 0.7047], ["O", 0.4308, 0.6991, 0.8987], ["N", 0.5432, 0.311, 0.8923], ["Zr", 0.8143, 0.285, 0.7407], ["O", 0.6176, 0.5971, 0.9101], ["O", 0.9714, 0.2227, 0.9106], ["O", 0.149, 0.5695, 0.9088], ["O", 0.7096, 0.9323, 0.91], ["O", 0.2936, 0.4503, 0.7055], ["O", 0.3447, 0.186, 0.656], ["N", 0.0245, 0.013, 0.6603], ["Zr", 0.576, 0.3897, 0.6913], ["O", 0.2628, 0.0015, 0.8333], ["Zr", 0.0768, 0.2369, 0.864], ["N", 0.3687, 0.4783, 0.7883], ["Zr", 0.9103, 0.6433, 0.7993], ["O", 0.334, 0.947, 0.7671], ["O", 0.2086, 0.7472, 0.8584], ["O", 0.7499, 0.059, 0.7262], ["O", 0.1546, 0.3358, 0.9615], ["Zr", 0.0161, 0.825, 0.6815], ["Zr", 0.3093, 0.8481, 0.8127], ["O", 0.1524, 0.8277, 0.9636], ["Zr", 0.2108, 0.7853, 0.9262], ["O", 0.0811, 0.438, 0.8457], ["Zr", 0.8479, 0.0205, 0.687], ["N", 0.6255, 0.2026, 0.8429], ["O", 0.7967, 0.9489, 0.8151], ["Al", 0.3735, 0.7405, 0.8645], ["N", 0.3048, 0.9918, 0.9016], ["Al", 0.7115, 0.3592, 0.8684], ["N", 0.3395, 0.6755, 0.661], ["N", 0.6439, 0.7375, 0.8541], ["O", 0.9249, 0.9667, 0.763], ["Al", 0.6543, 0.9907, 0.9456], ["O", 0.6527, 0.843, 0.9641], ["O", 0.2495, 0.609, 0.753], ["Al", 0.7955, 0.1074, 0.8952], ["Al", 0.6469, 0.5307, 0.945], ["Al", 0.8446, 0.8689, 0.845], ["N", 0.2748, 0.3763, 0.8922], ["Zr", 0.4687, 0.1499, 0.9337], ["O", 0.6722, 0.1468, 0.914], ["Zr", 0.5436, 0.9464, 0.7501], ["O", 0.9552, 0.3313, 0.7052], ["N", 0.9945, 0.4848, 0.6554], ["N", 0.8274, 0.1629, 0.9619], ["N", 0.1074, 0.2344, 0.8164], ["N", 0.5974, 0.5689, 0.7177], ["Al", 0.4022, 0.1437, 0.7505], ["O", 0.5775, 0.1557, 0.7432], ["Zr", 0.1087, 0.9047, 0.8704], ["Zr", 0.5252, 0.6575, 0.6801], ["O", 0.494, 0.9998, 0.6563], ["Zr", 0.4307, 0.1186, 0.863], ["O", 0.4002, 0.2931, 0.8422], ["Zr", 0.4043, 0.5502, 0.7445], ["O", 0.3928, 0.855, 0.7151], ["O", 0.3402, 0.1704, 0.9629], ["N", 0.658, 0.3536, 0.9577], ["Zr", 0.2772, 0.508, 0.9277], ["O", 0.3556, 0.651, 0.8297], ["N", 0.8197, 0.4868, 0.8367], ["O", 0.0154, 0.3357, 0.768], ["O", 0.2275, 0.132, 0.7639], ["O", 0.4704, 0.9298, 0.8555], ["N", 0.5765, 0.7576, 0.7552], ["O", 0.3115, 0.6654, 0.961], ["O", 0.7513, 0.3791, 0.707], ["Zr", 0.306, 0.2682, 0.8011], ["N", 0.5135, 0.4926, 0.6576], ["Zr", 0.0144, 0.5593, 0.8656], ["O", 0.8438, 0.1504, 0.8582], ["Zr", 0.4729, 0.4456, 0.876], ["O", 0.1961, 0.8468, 0.6563], ["N", 0.7511, 0.1651, 0.7898], ["Zr", 0.2245, 0.2331, 0.6848], ["O", 0.8064, 0.6567, 0.9627], ["O", 0.8531, 0.672, 0.6566], ["N", 0.4909, 0.9977, 0.9593], ["O", 0.99, 0.4932, 0.964], ["O", 0.4839, 0.5021, 0.9626], ["Al", 0.6228, 0.7559, 0.8952], ["Zr", 0.6633, 0.0356, 0.8284], ["O", 0.6774, 0.3329, 0.6545], ["Zr", 0.8331, 0.3471, 0.9383], ["N", 0.6833, 0.848, 0.661], ["Zr", 0.1663, 0.4868, 0.7979], ["O", 0.8238, 0.4493, 0.7709], ["O", 0.9655, 0.7379, 0.7564], ["N", 0.9981, 0.013, 0.8703], ["O", 0.7202, 0.6583, 0.7908], ["N", 0.1228, 0.6704, 0.7968], ["N", 0.5102, 0.8835, 0.7976], ["O", 0.0327, 0.7352, 0.8997], ["Al", 0.8352, 0.3398, 0.6742], ["O", 0.8289, 0.1727, 0.6567], ["Zr", 0.1403, 0.5121, 0.687], ["Zr", 0.5573, 0.7127, 0.8062], ["O", 0.9561, 0.79, 0.8352], ["O", 0.4856, 0.26, 0.784], ["O", 0.8542, 0.4189, 0.8947]]}, "structure_after_r2scan": {"lattice_angstrom": [[9.228, 5.328, 0.0], [-9.228, 5.328, 0.0], [0.0, 0.0, 44.291]], "sites_fractional": [["Si", 0.002, 0.498, 0.6178], ["Si", 0.1769, 0.8342, 0.6183], ["Si", 0.0088, 0.0031, 0.6201], ["Si", 0.1685, 0.3333, 0.6175], ["Si", 0.3386, 0.6662, 0.6203], ["Si", 0.3391, 0.1682, 0.6185], ["Si", 0.5058, 0.4965, 0.6186], ["Si", 0.6736, 0.8367, 0.6211], ["Si", 0.5035, 0.9999, 0.6196], ["Si", 0.671, 0.3328, 0.6171], ["Si", 0.8387, 0.6651, 0.6193], ["Si", 0.8355, 0.166, 0.618], ["C", 0.1719, 0.6661, 0.6049], ["C", 0.3383, 0.0017, 0.6045], ["C", 0.1718, 0.168, 0.6045], ["C", 0.338, 0.4999, 0.6052], ["C", 0.505, 0.8334, 0.6055], ["C", 0.5045, 0.332, 0.6039], ["C", 0.6719, 0.6681, 0.6057], ["C", 0.8394, 0.0008, 0.6056], ["C", 0.6691, 0.165, 0.6044], ["C", 0.8362, 0.5003, 0.6038], ["C", 0.0068, 0.8341, 0.6058], ["C", 0.0019, 0.3312, 0.6036], ["Si", 0.1678, 0.6666, 0.5621], ["Si", 0.3342, 0.0003, 0.5619], ["Si", 0.1671, 0.1665, 0.5619], ["Si", 0.3343, 0.5005, 0.5622], ["Si", 0.5009, 0.833, 0.5626], ["Si", 0.5006, 0.3331, 0.5616], ["Si", 0.6675, 0.6671, 0.5626], ["Si", 0.8342, 0.9999, 0.5624], ["Si", 0.6667, 0.1659, 0.5618], ["Si", 0.8336, 0.5003, 0.5616], ["Si", 0.0013, 0.8335, 0.5624], ["Si", 0.0, 0.3325, 0.5615], ["C", 0.1667, 0.5, 0.5478], ["C", 0.3333, 0.8333, 0.5478], ["C", 0.1667, 1.0, 0.5478], ["C", 0.3333, 0.3333, 0.5478], ["C", 0.5, 0.6667, 0.5478], ["C", 0.5, 0.1667, 0.5478], ["C", 0.6667, 0.5, 0.5478], ["C", 0.8333, 0.8333, 0.5478], ["C", 0.6667, 1.0, 0.5478], ["C", 0.8333, 0.3333, 0.5478], ["C", 0.0, 0.6667, 0.5478], ["C", 0.0, 0.1667, 0.5478], ["Si", 0.1667, 0.5, 0.505], ["Si", 0.3333, 0.8333, 0.505], ["Si", 0.1667, 1.0, 0.505], ["Si", 0.3333, 0.3333, 0.505], ["Si", 0.5, 0.6667, 0.505], ["Si", 0.5, 0.1667, 0.505], ["Si", 0.6667, 0.5, 0.505], ["Si", 0.8333, 0.8333, 0.505], ["Si", 0.6667, 1.0, 0.505], ["Si", 0.8333, 0.3333, 0.505], ["Si", 0.0, 0.6667, 0.505], ["Si", 0.0, 0.1667, 0.505], ["C", 0.1667, 0.6667, 0.4908], ["C", 0.3333, 0.0, 0.4908], ["C", 0.1667, 0.1667, 0.4908], ["C", 0.3333, 0.5, 0.4908], ["C", 0.5, 0.8333, 0.4908], ["C", 0.5, 0.3333, 0.4908], ["C", 0.6667, 0.6667, 0.4908], ["C", 0.8333, 0.0, 0.4908], ["C", 0.6667, 0.1667, 0.4908], ["C", 0.8333, 0.5, 0.4908], ["C", 0.0, 0.8333, 0.4908], ["C", 0.0, 0.3333, 0.4908], ["Si", 0.1667, 0.6667, 0.4482], ["Si", 0.3333, 0.0, 0.4482], ["Si", 0.1667, 0.1667, 0.4482], ["Si", 0.3333, 0.5, 0.4482], ["Si", 0.5, 0.8333, 0.4482], ["Si", 0.5, 0.3333, 0.4482], ["Si", 0.6667, 0.6667, 0.4482], ["Si", 0.8333, 0.0, 0.4482], ["Si", 0.6667, 0.1667, 0.4482], ["Si", 0.8333, 0.5, 0.4482], ["Si", 0.0, 0.8333, 0.4482], ["Si", 0.0, 0.3333, 0.4482], ["C", 1.0, 0.5, 0.4341], ["C", 0.1667, 0.8333, 0.4341], ["C", 0.0, 0.0, 0.4341], ["C", 0.1667, 0.3333, 0.4341], ["C", 0.3333, 0.6667, 0.4341], ["C", 0.3333, 0.1667, 0.4341], ["C", 0.5, 0.5, 0.4341], ["C", 0.6667, 0.8333, 0.4341], ["C", 0.5, 1.0, 0.4341], ["C", 0.6667, 0.3333, 0.4341], ["C", 0.8333, 0.6667, 0.4341], ["C", 0.8333, 0.1667, 0.4341], ["Si", 1.0, 0.5, 0.3913], ["Si", 0.1667, 0.8333, 0.3913], ["Si", 0.0, 0.0, 0.3913], ["Si", 0.1667, 0.3333, 0.3913], ["Si", 0.3333, 0.6667, 0.3913], ["Si", 0.3333, 0.1667, 0.3913], ["Si", 0.5, 0.5, 0.3913], ["Si", 0.6667, 0.8333, 0.3913], ["Si", 0.5, 1.0, 0.3913], ["Si", 0.6667, 0.3333, 0.3913], ["Si", 0.8333, 0.6667, 0.3913], ["Si", 0.8333, 0.1667, 0.3913], ["C", 0.1667, 0.6667, 0.3771], ["C", 0.3333, 0.0, 0.3771], ["C", 0.1667, 0.1667, 0.3771], ["C", 0.3333, 0.5, 0.3771], ["C", 0.5, 0.8333, 0.3771], ["C", 0.5, 0.3333, 0.3771], ["C", 0.6667, 0.6667, 0.3771], ["C", 0.8333, 0.0, 0.3771], ["C", 0.6667, 0.1667, 0.3771], ["C", 0.8333, 0.5, 0.3771], ["C", 0.0, 0.8333, 0.3771], ["C", 0.0, 0.3333, 0.3771], ["H", 0.1667, 0.6667, 0.3529], ["H", 0.3333, 0.0, 0.3529], ["H", 0.1667, 0.1667, 0.3529], ["H", 0.3333, 0.5, 0.3529], ["H", 0.5, 0.8333, 0.3529], ["H", 0.5, 0.3333, 0.3529], ["H", 0.6667, 0.6667, 0.3529], ["H", 0.8333, 0.0, 0.3529], ["H", 0.6667, 0.1667, 0.3529], ["H", 0.8333, 0.5, 0.3529], ["H", 0.0, 0.8333, 0.3529], ["H", 0.0, 0.3333, 0.3529], ["Si", 0.9954, 0.4996, 0.0008], ["Si", 0.1598, 0.8323, 0.0009], ["Si", 0.996, 0.0, 0.9996], ["Si", 0.1629, 0.3335, 0.0006], ["Si", 0.3271, 0.6685, 0.9987], ["Si", 0.3297, 0.166, 0.9999], ["Si", 0.4926, 0.5006, 0.9999], ["Si", 0.6606, 0.8321, 0.0005], ["Si", 0.4924, 0.9963, 0.9989], ["Si", 0.6616, 0.336, 0.9987], ["Si", 0.8269, 0.6662, 0.9995], ["Si", 0.8283, 0.1637, 0.0011], ["C", 0.1621, 0.6663, 0.0141], ["C", 0.3283, 0.999, 0.014], ["C", 0.1643, 0.1675, 0.0139], ["C", 0.3278, 0.5014, 0.0132], ["C", 0.4932, 0.8316, 0.0142], ["C", 0.4957, 0.3345, 0.0137], ["C", 0.6606, 0.6654, 0.0142], ["C", 0.8295, 0.9981, 0.0149], ["C", 0.661, 0.1671, 0.0132], ["C", 0.8291, 0.5, 0.014], ["C", 0.9941, 0.8329, 0.0136], ["C", 0.9967, 0.3327, 0.0144], ["Si", 0.1663, 0.6666, 0.0568], ["Si", 0.3328, 0.9997, 0.0566], ["Si", 0.1663, 0.1667, 0.0567], ["Si", 0.3326, 0.5006, 0.0566], ["Si", 0.4983, 0.8328, 0.0566], ["Si", 0.4998, 0.3336, 0.0566], ["Si", 0.6656, 0.6663, 0.0567], ["Si", 0.8328, 0.9994, 0.057], ["Si", 0.6654, 0.1668, 0.0563], ["Si", 0.8322, 0.4997, 0.0566], ["Si", 0.9985, 0.8332, 0.0566], ["Si", 0.9994, 0.333, 0.057], ["C", 0.1667, 0.5, 0.0709], ["C", 0.3333, 0.8333, 0.0709], ["C", 0.1667, 1.0, 0.0709], ["C", 0.3333, 0.3333, 0.0709], ["C", 0.5, 0.6667, 0.0709], ["C", 0.5, 0.1667, 0.0709], ["C", 0.6667, 0.5, 0.0709], ["C", 0.8333, 0.8333, 0.0709], ["C", 0.6667, 1.0, 0.0709], ["C", 0.8333, 0.3333, 0.0709], ["C", 0.0, 0.6667, 0.0709], ["C", 0.0, 0.1667, 0.0709], ["Si", 0.1667, 0.5, 0.1137], ["Si", 0.3333, 0.8333, 0.1137], ["Si", 0.1667, 1.0, 0.1137], ["Si", 0.3333, 0.3333, 0.1137], ["Si", 0.5, 0.6667, 0.1137], ["Si", 0.5, 0.1667, 0.1137], ["Si", 0.6667, 0.5, 0.1137], ["Si", 0.8333, 0.8333, 0.1137], ["Si", 0.6667, 1.0, 0.1137], ["Si", 0.8333, 0.3333, 0.1137], ["Si", 0.0, 0.6667, 0.1137], ["Si", 0.0, 0.1667, 0.1137], ["C", 0.1667, 0.6667, 0.1279], ["C", 0.3333, 0.0, 0.1279], ["C", 0.1667, 0.1667, 0.1279], ["C", 0.3333, 0.5, 0.1279], ["C", 0.5, 0.8333, 0.1279], ["C", 0.5, 0.3333, 0.1279], ["C", 0.6667, 0.6667, 0.1279], ["C", 0.8333, 0.0, 0.1279], ["C", 0.6667, 0.1667, 0.1279], ["C", 0.8333, 0.5, 0.1279], ["C", 0.0, 0.8333, 0.1279], ["C", 0.0, 0.3333, 0.1279], ["Si", 0.1667, 0.6667, 0.1706], ["Si", 0.3333, 0.0, 0.1706], ["Si", 0.1667, 0.1667, 0.1706], ["Si", 0.3333, 0.5, 0.1706], ["Si", 0.5, 0.8333, 0.1706], ["Si", 0.5, 0.3333, 0.1706], ["Si", 0.6667, 0.6667, 0.1706], ["Si", 0.8333, 0.0, 0.1706], ["Si", 0.6667, 0.1667, 0.1706], ["Si", 0.8333, 0.5, 0.1706], ["Si", 0.0, 0.8333, 0.1706], ["Si", 0.0, 0.3333, 0.1706], ["C", 1.0, 0.5, 0.1846], ["C", 0.1667, 0.8333, 0.1846], ["C", 0.0, 0.0, 0.1846], ["C", 0.1667, 0.3333, 0.1846], ["C", 0.3333, 0.6667, 0.1846], ["C", 0.3333, 0.1667, 0.1846], ["C", 0.5, 0.5, 0.1846], ["C", 0.6667, 0.8333, 0.1846], ["C", 0.5, 1.0, 0.1846], ["C", 0.6667, 0.3333, 0.1846], ["C", 0.8333, 0.6667, 0.1846], ["C", 0.8333, 0.1667, 0.1846], ["Si", 1.0, 0.5, 0.2274], ["Si", 0.1667, 0.8333, 0.2274], ["Si", 0.0, 0.0, 0.2274], ["Si", 0.1667, 0.3333, 0.2274], ["Si", 0.3333, 0.6667, 0.2274], ["Si", 0.3333, 0.1667, 0.2274], ["Si", 0.5, 0.5, 0.2274], ["Si", 0.6667, 0.8333, 0.2274], ["Si", 0.5, 1.0, 0.2274], ["Si", 0.6667, 0.3333, 0.2274], ["Si", 0.8333, 0.6667, 0.2274], ["Si", 0.8333, 0.1667, 0.2274], ["C", 0.1667, 0.6667, 0.2416], ["C", 0.3333, 0.0, 0.2416], ["C", 0.1667, 0.1667, 0.2416], ["C", 0.3333, 0.5, 0.2416], ["C", 0.5, 0.8333, 0.2416], ["C", 0.5, 0.3333, 0.2416], ["C", 0.6667, 0.6667, 0.2416], ["C", 0.8333, 0.0, 0.2416], ["C", 0.6667, 0.1667, 0.2416], ["C", 0.8333, 0.5, 0.2416], ["C", 0.0, 0.8333, 0.2416], ["C", 0.0, 0.3333, 0.2416], ["H", 0.1667, 0.6667, 0.2658], ["H", 0.3333, 0.0, 0.2658], ["H", 0.1667, 0.1667, 0.2658], ["H", 0.3333, 0.5, 0.2658], ["H", 0.5, 0.8333, 0.2658], ["H", 0.5, 0.3333, 0.2658], ["H", 0.6667, 0.6667, 0.2658], ["H", 0.8333, 0.0, 0.2658], ["H", 0.6667, 0.1667, 0.2658], ["H", 0.8333, 0.5, 0.2658], ["H", 0.0, 0.8333, 0.2658], ["H", 0.0, 0.3333, 0.2658], ["Al", 0.3589, 0.8435, 0.6759], ["Zr", 0.1713, 0.7434, 0.7457], ["Zr", 0.7679, 0.7258, 0.746], ["O", 0.409, 0.238, 0.7158], ["Al", 0.0005, 0.1646, 0.9476], ["O", 0.8693, 0.8464, 0.7078], ["Zr", 0.9427, 0.1159, 0.786], ["Zr", 0.687, 0.2901, 0.8014], ["Al", 0.0903, 0.0119, 0.7396], ["O", 0.0738, 0.1303, 0.7142], ["O", 0.0036, 0.0186, 0.963], ["O", 0.1542, 0.9137, 0.7188], ["O", 0.1645, 0.333, 0.655], ["O", 0.1091, 0.6479, 0.7064], ["O", 0.4393, 0.6795, 0.8982], ["N", 0.5486, 0.2898, 0.8925], ["Zr", 0.821, 0.2706, 0.7403], ["O", 0.629, 0.5845, 0.9092], ["O", 0.9788, 0.2061, 0.9103], ["O", 0.1597, 0.5564, 0.909], ["O", 0.7135, 0.9191, 0.9099], ["O", 0.3014, 0.4466, 0.7052], ["O", 0.3441, 0.1802, 0.6556], ["N", 0.0239, 0.0102, 0.6596], ["Zr", 0.584, 0.3853, 0.6916], ["O", 0.2705, 0.9839, 0.8341], ["Zr", 0.0836, 0.2202, 0.8645], ["N", 0.3792, 0.466, 0.7889], ["Zr", 0.9121, 0.6237, 0.7995], ["O", 0.341, 0.9328, 0.7675], ["O", 0.2131, 0.7304, 0.8587], ["O", 0.7583, 0.0481, 0.727], ["O", 0.1561, 0.3301, 0.9618], ["Zr", 0.0167, 0.8281, 0.6801], ["Zr", 0.3142, 0.8292, 0.8133], ["O", 0.1542, 0.8257, 0.9639], ["Zr", 0.2118, 0.7678, 0.9285], ["O", 0.0893, 0.4235, 0.8464], ["Zr", 0.8498, 0.0167, 0.6866], ["N", 0.6301, 0.1813, 0.8426], ["O", 0.8133, 0.9407, 0.8147], ["Al", 0.3757, 0.722, 0.8653], ["N", 0.3088, 0.9734, 0.9021], ["Al", 0.7164, 0.3399, 0.8679], ["N", 0.3409, 0.6682, 0.6603], ["N", 0.6553, 0.7347, 0.8533], ["O", 0.9371, 0.9516, 0.7626], ["Al", 0.6565, 0.9852, 0.9451], ["O", 0.653, 0.8392, 0.9643], ["O", 0.2641, 0.6012, 0.7553], ["Al", 0.8018, 0.095, 0.8956], ["Al", 0.6516, 0.5253, 0.9455], ["Al", 0.8563, 0.8559, 0.8443], ["N", 0.2811, 0.3582, 0.8939], ["Zr", 0.4656, 0.1391, 0.9344], ["O", 0.6763, 0.1321, 0.9143], ["Zr", 0.5489, 0.9319, 0.7514], ["O", 0.9567, 0.3146, 0.7038], ["N", 0.9944, 0.4796, 0.6554], ["N", 0.831, 0.1589, 0.9618], ["N", 0.1159, 0.2278, 0.8156], ["N", 0.605, 0.5639, 0.7168], ["Al", 0.4132, 0.1361, 0.7508], ["O", 0.5847, 0.1427, 0.7439], ["Zr", 0.1146, 0.8856, 0.8714], ["Zr", 0.5289, 0.6523, 0.6803], ["O", 0.4919, 0.9919, 0.6562], ["Zr", 0.4372, 0.0965, 0.8637], ["O", 0.4043, 0.2772, 0.843], ["Zr", 0.4121, 0.5401, 0.745], ["O", 0.403, 0.8443, 0.7151], ["O", 0.3401, 0.166, 0.9628], ["N", 0.6592, 0.3483, 0.9577], ["Zr", 0.2873, 0.4974, 0.9287], ["O", 0.3602, 0.6371, 0.8299], ["N", 0.8243, 0.4644, 0.836], ["O", 0.0213, 0.3232, 0.7677], ["O", 0.2384, 0.1205, 0.7639], ["O", 0.4773, 0.9108, 0.8564], ["N", 0.5854, 0.7448, 0.7562], ["O", 0.3106, 0.6612, 0.9609], ["O", 0.7538, 0.3654, 0.7072], ["Zr", 0.3147, 0.2552, 0.8017], ["N", 0.5136, 0.4875, 0.6576], ["Zr", 0.019, 0.5426, 0.8653], ["O", 0.8513, 0.1341, 0.8587], ["Zr", 0.4766, 0.4244, 0.8773], ["O", 0.1956, 0.8387, 0.6566], ["N", 0.7565, 0.1441, 0.7896], ["Zr", 0.2331, 0.2339, 0.6847], ["O", 0.808, 0.6539, 0.9631], ["O", 0.8553, 0.6685, 0.6564], ["N", 0.4945, 0.9937, 0.9597], ["O", 0.9882, 0.4887, 0.9636], ["O", 0.4867, 0.5005, 0.9621], ["Al", 0.6317, 0.7437, 0.8947], ["Zr", 0.6726, 0.016, 0.8293], ["O", 0.6804, 0.3298, 0.6543], ["Zr", 0.8318, 0.3379, 0.9384], ["N", 0.6843, 0.8443, 0.6607], ["Zr", 0.1728, 0.4694, 0.7982], ["O", 0.8282, 0.4296, 0.7714], ["O", 0.9651, 0.714, 0.756], ["N", 0.0102, 0.0001, 0.8687], ["O", 0.7283, 0.647, 0.7913], ["N", 0.1264, 0.6539, 0.7971], ["N", 0.5169, 0.8687, 0.7982], ["O", 0.0376, 0.7171, 0.9006], ["Al", 0.8365, 0.3317, 0.6739], ["O", 0.827, 0.166, 0.656], ["Zr", 0.1431, 0.5006, 0.6854], ["Zr", 0.5618, 0.6948, 0.8064], ["O", 0.9614, 0.7682, 0.8363], ["O", 0.4943, 0.2504, 0.7841], ["O", 0.8598, 0.4002, 0.8941]]}, "definitions": "The barrier for holes is the channel's valence edge less the insulator's, and that for electrons is the insulator's conduction edge less the channel's. By our own rule, the glass's valence edge passes over one filled level for every 20 anions, which in oxides usually puts it 0.2 to 0.7 eV under the highest, and with nitrogen can put it further. Its conduction edge passes over up to as many empty levels that are spread over fewer than ten atoms.", "run_times": ["r²SCAN and HSE06 on the channel's crystal (8 atoms): 8 s on 16 vCPUs (Intel Xeon).", "melt, quench and vibrations of the glass with PET-MAD, 6 runs (107 atoms): 2,215 to 2,311 s each on 4 vCPUs (AMD EPYC).", "r²SCAN relaxation of the glass in the DFT code, 6 runs (107 atoms): 127 to 222 s each on 16 vCPUs (AMD EPYC, Intel Xeon).", "levels of the glass in the DFT code, once with HSE06 and twice with dielectric-dependent PBE0, 6 runs (107 atoms): 188 to 457 s each on 16 vCPUs (AMD EPYC, Intel Xeon).", "melt and quench of the insulator on the channel with PET-MAD, 10 runs (283 atoms): 1,359 to 3,996 s each on 16 vCPUs (AMD EPYC).", "r²SCAN relaxation of the stack in the DFT code, 10 runs (379 atoms): 207 to 467 s each on 16 vCPUs (AMD EPYC, Intel Xeon)."]}